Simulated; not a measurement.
{"formula": "TlCl4", "space_group": "C2/m", "property": "effective masses", "method": {"name": "r²SCAN+rVV10 without spin–orbit coupling or phonons, as the bare bands' conductivity masses, averaged over each edge's carriers at 300 K", "program": "The DFT code and BoltzTraP2 26.3.1", "known_error": "We have no test on bands as narrow as its holes', whose masses depend strongly on the functional, and whose real carriers often hop as small polarons, while in our tests the electrons' masses of 12 semiconductors were 8% off HSE06's."}, "notes": ["The layers lie in the ab plane.", "A carrier's mass is the harmonic mean over directions.", "The distance to the next band is the least at one k-point, among the states within 0.1 eV of the edge.", "A density-of-states mass gives the effective density of states at 300 K, and can lie under the conductivity mass where a band isn't parabolic.", "Coordinates of k are in the reciprocal axes of the conventional cell.", "The remaining notes are on the crystal's structure and ground state.", "The gap of a halide in r²SCAN+rVV10 is typically 25 to 35% too narrow, by our tests."], "structure": {"cell": {"a": 6.583, "b": 11.387, "c": 8.793, "beta": 102.04}, "sites": [["Tl", "4g", 0, 0.1673, 0], ["Cl", "4i", 0.1059, 0, 0.8288], ["Cl", "4i", 0.3517, 0, 0.5085], ["Cl", "8j", 0.1277, 0.3239, 0.8256]], "relaxed_in": "r²SCAN+rVV10", "starting_structure": "a calculated one from the Open Quantum Materials Database"}, "values": {"electron_mass_mₑ": 1.7, "electron_masses_by_direction_mₑ": {"along b": 1.3, "at 11° from the normal to the bc plane": 1.8, "at 11° from c": 2.2}, "electron_mass_within_layers_mₑ": 1.5, "electron_density_of_states_mass_mₑ": 1.5, "effective_density_of_conduction_states_at_300_K_per_cm3": 4.4e+19, "conduction_bottom_at": "Γ", "distance_to_the_next_conduction_band_eV": 0.19, "hole_mass_mₑ": 9.4, "hole_masses_by_direction_mₑ": {"at 2° from [10−1]": 4.3, "at 19° from [101]": 19, "along b": 29}, "hole_mass_within_layers_mₑ": 12, "hole_density_of_states_mass_mₑ": 10, "effective_density_of_valence_states_at_300_K_per_cm3": 7.9e+20, "valence_top_at": "near k = (0.32, 0, −0.31)", "distance_to_the_next_valence_band_eV": 0.03}, "ground_state": {"method": "r²SCAN+rVV10", "program": "dft", "energy_above_hull_meV_per_atom": 37, "magnetic_order": "none"}, "run_times": {"this_property": ["r²SCAN+rVV10 single point with band energies, 5 runs (10 atoms, 30 k-points): from 7 s (bands at 68 k-points) to 21 s (bands at 284 k-points) on 16 vCPUs (Intel Xeon), summing to 75 s.", "r²SCAN+rVV10 single point with band energies (10 atoms, 30 k-points, bands at 1 k-point): 11 s on 4 vCPUs (Intel Xeon).", "BoltzTraP2, band interpolation and Boltzmann transport (10 atoms, 4 bands, 365 irreducible k-points): 5 s on 4 vCPUs (AMD EPYC).", "Together these used 21 vCPU-minutes."]}}